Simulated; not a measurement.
{"film": "amorphous In–Ga–Zn oxide (In:Ga:Zn = 2:1:1)", "defect": "one added H", "series": "Added H atoms in amorphous In–Ga–Zn oxide (In:Ga:Zn = 2:1:1), from site to site", "method": "Plane-wave PAW DFT in our DFT code, at the one k-point (¼, ¼, ¼) and at the film's own fixed lattice. r²SCAN found the structures, with the middle of a smooth cutoff at 330 eV in the searches and then at 540 eV. HSE06, DD-PBE0 and HISS are single points at those structures, at 510 eV. DD-PBE0 has 1/ε∞ = 0.267 of exact exchange, by the film's calculated ε∞, and HISS is a double range-separated hybrid. An even number of electrons was relaxed without spin, and then tested for a lower magnetic state in r²SCAN, but in the hybrids only at saddles with a narrow gap. \"HSE06, relaxed\" is no single point, but has each structure converged again in HSE06. At each charge DFT relaxed starting structures about the site, and for a full shell that stayed there a learned potential proposed more. The lowest form at the site was taken, which needn't be the lowest in the cell. Where hops were searched, it then settled, step by step, into any lower minimum that it reaches with its electrons kept, either over less than 0.2 eV or, if that minimum is no hop away, by a way no higher than its lowest hop. Values are for the settled form unless they say otherwise. H was searched throughout one sphere, of radius 3.5 Å about an O, so its forms lie at different places. At +1 it's a hydroxyl. At −1 it was searched as H⁻ on metal, and separately as a hydroxyl beside two electrons that metals trap within 4.2 Å of the H, and a level takes the lower of those in each method unless it says otherwise. That second search mostly began by drawing two metals together as the O between them made way. It had no learned potential, hops or settling, so how fast its form arises is unknown, and charge 0 wasn't started from it. A formation energy has the Fermi level at the conduction edge, counts O from ½O₂ and H from ½H₂ at rest, and has Kumagai and Oba's correction for a charge's images. A level (q/q′) is the Fermi level at which those charges tie. Levels are counted from the same method's conduction edge in the perfect cell, with its atoms at rest, so a negative one is in the gap and a positive one in the band. That edge is at Γ, from a 2×2×2 mesh. Electrons that spread over more than a quarter of the atoms are the band's, and give no value. Atoms' shares and charges, lengths and harmonic wavenumbers are r²SCAN's. A free energy adds the ideal gas and three modes for each atom that comes or goes, and no other change in the film's vibrations or edges. To see whether the glass itself had relaxed, each full shell's form was undone, with any missing O put back in the best of up to 25 holes. A form one hop away wasn't, and may include such a gain. It's the end of one of the lowest few hops, and others may end lower. In, Ga and Zn count as bonded to O within 2.65, 2.35 and 2.5 Å, and to H within 2.45, 2.2 and 2.25. A bond to O is broken or made if it passes that by 0.15 Å on both sides. Coordinates are in Å from the O, the vacant site, the H or the middle of two H.", "film's_making": "The film is modelled by 8 cubic, periodic and stoichiometric cells of 171 atoms, with no surface and no hydrogen of their own. A learned potential cooled each from a melt, at 10 K/ps from 1,900 to 700 K, at no pressure. r²SCAN relaxed the cells to zero pressure, though a cube keeps a shear stress of about 1 GPa, and aged them: it put a vacancy (neutral, and +2) or a proton at each O, or a hydride beside each metal atom, relaxed, undid that and relaxed again, and kept any form that was over 0.04 eV lower with no O–O or metal–metal bond. A wider search can still find lower ones. A sputtered or ALD film isn't made so, and its structure may differ.", "known_errors": "At 34 sites r²SCAN's search was repeated with twice the effort and another seed. Of their 60 forms, 49 kept their energy within 0.05 eV. Seven came out lower, by up to 0.4 eV (about 30% of r²SCAN's gap), and four higher, by up to 0.75. Forms in five compositions were relaxed again in cells eight times as large, in r²SCAN at the lower cutoff and with no new search. Some bare vacancies then gave their electrons to the band, and fell by 0.4 to 1.5 eV (30% of r²SCAN's gap or more), so the small cell can hold forms that a film wouldn't. They were all three neutral ones whose filled level lay within 0.3 eV of the conduction edge, three of 13 from there to 0.7, and seven of nine at +1 within 0.6, but none of 13 deeper forms. With electrons kept at the defect, 39 levels moved by 0.05 eV (root mean square; 4% of that gap), and 81 formation energies by 0.06, but 20 others, in which more than five atoms move over 0.5 Å, by 0.18 (15%). At the same structures, 16 r²SCAN levels differed in VASP by 0.04 eV, and 40 formation energies by 0.07 (root mean squares; 3 and 5% of the gap). From each method's conduction edge, 29 levels lay on average 0.57 eV higher in r²SCAN than in the RPA with G₀W₀'s edge, and 0.40 higher in HSE06 (19 and 14% of G₀W₀'s gap). DD-PBE0's and HISS's differed from the RPA's by 2 and 5% of it (root mean squares), though their gaps are 17% wider. Those tests were made before the hydroxyl was searched at −1. With about twice the starts its energy stayed within 0.05 eV at 17 of 24 sites, fell at six, by up to 0.3 eV (about 25% of r²SCAN's gap), and rose at one, by 0.4. A site then also starts from the whole cell's other minima, which lowered about one in eight, by a median of 0.3 eV and up to 1.2. Others may be missed by as much. In cells eight times as large, 20 forms with two electrons trapped beside one H were relaxed again too. Five of the nine whose filled level lay over r²SCAN's conduction edge or within 0.3 eV of it gave them to the band, but none of 11 deeper ones. With their electrons kept, their levels moved by 0.05 eV (root mean square; 3% of r²SCAN's gap). With the hydroxyl, 13 r²SCAN levels differed in VASP by 0.02 eV (2% of the gap), and 11 lay on average 0.57 eV over the RPA's, HSE06's 0.36 over, DD-PBE0's 0.04 under and HISS's 0.06 over (19, 12, 1 and 2% of G₀W₀'s gap). The correction for images puts its whole charge at the H, which by a model of two point charges lowers its level by about 0.02 eV.", "lab_check": "We found no measured thermodynamic level or formation energy of this defect in an amorphous film, so those and their trends with composition are unchecked. r²SCAN and HSE06 make H a shallow donor in crystalline ZnO, In₂O₃ and β-Ga₂O₃, as H or muonium is observed to be, while DD-PBE0 and HISS put its (+1/−1) level 0.3 eV under β-Ga₂O₃'s conduction edge. In dense amorphous InGaZnO₄ each method makes the lowest H⁺ stabler than the lowest H⁻ up to the conduction edge, in all eight cells, and in HSE06 no neutral atom was stable at any of 58 sites, as measured carriers and muons imply. A hydroxyl beside two trapped electrons, which was searched after that check, is stabler than the cell's lowest H⁺ at the edge in one of them in DD-PBE0 and HISS, and in none in r²SCAN or HSE06. With no bar set, H⁻'s filled level there (at the 50 or so sites where it stood out from the valence band) was on average 27% shallower in HSE06 than a measured state that grows with H but may be OH's, and 3 to 6% deeper in HISS and DD-PBE0. Five of hydrogen's harmonic wavenumbers in crystalline ZnO and In₂O₃ were 5.3% from measured ones in r²SCAN (root mean square, with the stretches' anharmonicity taken out), which just misses our bar of 5%. HSE06's gap of amorphous InGaZnO₄ is 21% under measured ones, and DD-PBE0's and HISS's are 8 to 9% over.", "cell": {"atoms": "In36 Ga18 Zn18 O99", "side_Å": 13.01, "film's_density_g/cm³": 6.1}, "site": "cell 2, site 107, an O that was chosen at random, apart from its cell's others", "cell's_gap_eV": {"r²SCAN": 1.25, "HSE06": 2.3, "DD-PBE0": 3.16, "HISS": 3.23, "HSE06, relaxed": 2.42}, "calculated_static_permittivity_in_the_correction": 13.8, "charges": [{"charge": "+1", "starting_structures": "54, of which 14 went to another place or bonding", "hydrogen_is": "a hydroxyl", "hydrogen": [{"nearest_O_Å": 0.967, "next_O_Å": 2.44, "between_those_O_Å": 2.88, "nearest_O's_metals": "Zn at 2.01 Å (4 O), In at 2.22 Å (6 O), In at 2.37 Å (7 O)", "Bader_charge_e": 0.56}], "from_the_chosen_site_Å": 2.66, "film's_change": {"furthest_move": "In by 0.26 Å"}, "atoms_within_3.5_Å_xyz": "H 0.00 0.00 0.00; O 0.76 0.59 0.05; Zn 0.35 1.39 1.85; O -1.37 0.43 1.97; O -1.25 -2.16 -0.28; In 2.34 -0.70 -0.84; O 0.70 -1.45 -2.10; In -1.36 -0.78 -2.21; O 1.52 -2.26 0.48; O -1.03 1.32 -2.37; In -2.46 -1.16 1.08; In 0.92 2.24 -1.64; O -2.86 0.03 -0.74; In -2.32 2.07 -0.67; O -0.49 3.17 -0.20; In 1.51 -1.60 2.53; O 2.48 0.92 -2.14; In 0.43 -3.30 -1.07", "H's_wavenumbers_cm⁻¹": [3711, 855, 646], "formation_energy_eV": {"r²SCAN": -0.85, "HSE06": -0.69, "DD-PBE0": -0.33, "HISS": -0.35, "HSE06, relaxed": -0.64}, "of_which_the_images'_correction_in_r²SCAN_eV": 0.1, "to_add_for_a_free_energy_eV": {"for its H, against 0.05 bar of H₂": {"100 °C": 0.44}}}, {"charge": "0", "searched_without": "any start from the hydroxyl beside trapped electrons, which with one electron may be a form too, and the lowest", "starting_structures": "2, of which 1 trapped their charge elsewhere in the film and 1 gave electrons to the conduction band", "no_form": "r²SCAN found none here, and the hybrids weren't tried."}, {"charge": "−1", "searched_as": "H⁻ on metal", "starting_structures": "45, of which 8 went to another place or bonding and 12 gave electrons to the conduction band", "hydrogen_is": "H on metal", "hydrogen": [{"nearest_O_Å": 2.67, "its_metals": "Zn at 1.64 Å (3 O), In at 1.83 Å (5 O)", "Bader_charge_e": -0.43}], "from_the_chosen_site_Å": 3.26, "film's_change": {"furthest_move": "O by 1.80 Å", "move_over_0.5_Å": "5 O", "bonds_broken": "1 In–O and 1 Zn–O", "bonds_made": "3 In–O and 1 Zn–O"}, "atoms_within_3.5_Å_xyz": "H 0.00 0.00 0.00; Zn 0.64 1.39 0.59; In -0.96 -1.44 0.59; O 2.40 0.62 1.00; O -2.79 -0.41 -0.18; O -0.90 -2.34 -1.45; O 0.81 -2.63 1.05; O 1.06 2.64 -0.79; O -1.50 -0.83 2.58; O 0.05 2.10 2.29; O -1.71 2.69 -0.01; O 2.58 0.19 -1.89; In 2.41 -1.42 1.60; In -2.18 -0.95 -2.40; O -0.27 -0.05 -3.38; Ga -3.14 1.48 -0.31", "H's_wavenumbers_cm⁻¹": [1794, 795, 536], "highest_filled_Kohn–Sham_level_with_over_8%_on_H,_where_near_or_over_the_valence_edge_eV": {"HSE06": -2.36, "DD-PBE0": -3.21, "HISS": -3.21}, "formation_energy_eV": {"r²SCAN": 0.96, "HSE06": 0.85, "DD-PBE0": 0.47, "HISS": 0.44, "HSE06, relaxed": 0.78}, "of_which_the_images'_correction_in_r²SCAN_eV": 0.1, "to_add_for_a_free_energy_eV": {"for its H, against 0.05 bar of H₂": {"100 °C": 0.31}}}, {"charge": "−1", "searched_as": "a hydroxyl beside two trapped electrons", "starting_structures": "94, of which 15 went to another place or bonding, 62 gave electrons to the conduction band and 1 trapped their charge elsewhere in the film", "hydrogen_is": "a hydroxyl", "hydrogen": [{"nearest_O_Å": 0.969, "next_O_Å": 2.46, "between_those_O_Å": 3.39, "nearest_O's_metals": "Zn at 1.99 Å (4 O), In at 2.23 Å (6 O), In at 2.35 Å (7 O)", "Bader_charge_e": 0.56}], "trapped_electrons": {"of_the_highest_filled_level": "In with 4 O has 21% (and gains 0.62 e), In with 5 O has 14% (and gains 0.35 e)", "closest_of_those_metals": "In–In at 2.83 Å, against 3.39 in the perfect film"}, "from_the_chosen_site_Å": 2.62, "film's_change": {"furthest_move": "O by 1.42 Å", "move_over_0.5_Å": "1 O and 1 Zn", "bonds_broken": "1 In–O and 1 Zn–O"}, "atoms_within_3.5_Å_xyz": "H 0.00 0.00 0.00; O 0.73 0.64 0.03; Zn 0.43 1.30 1.89; O -1.23 -2.12 -0.26; O -1.35 0.42 2.08; In 2.34 -0.63 -0.85; O 0.67 -1.38 -2.13; In -1.39 -0.77 -2.17; O 1.61 -2.19 0.37; O -1.05 1.35 -2.37; O -2.85 0.05 -0.67; In 0.91 2.29 -1.63; In -2.45 -1.25 1.27; In -2.33 2.07 -0.64; O -0.51 3.21 -0.21; O 2.45 0.97 -2.16; In 0.45 -3.23 -1.08", "H's_wavenumbers_cm⁻¹": [3678, 885, 655], "trapped_electrons'_Kohn–Sham_level_eV": {"r²SCAN": -0.03, "HSE06": -0.54, "DD-PBE0": -1.29, "HISS": -1.0, "HSE06, relaxed": -0.66}, "formation_energy_eV": {"r²SCAN": 0.47, "HSE06": 0.33, "DD-PBE0": -0.02, "HISS": 0.09, "HSE06, relaxed": 0.3}, "of_which_the_images'_correction_in_r²SCAN_eV": 0.07, "to_add_for_a_free_energy_eV": {"for its H, against 0.05 bar of H₂": {"100 °C": 0.44}}, "relaxed_at_+1,_in_r²SCAN_at_the_lower_cutoff": {"over_the_form_given_at_+1_eV": 0.29, "film's_furthest_atom_from_its_first_place_Å": 0.91}}], "level_(+1/−1)_from_the_conduction_edge_eV": {"r²SCAN": 0.66, "HSE06": 0.51, "DD-PBE0": 0.16, "HISS": 0.22, "HSE06, relaxed": 0.47}, "that_level_with_each_form_at_−1_eV": {"searched as H⁻ on metal": {"r²SCAN": 0.91, "HSE06": 0.77, "DD-PBE0": 0.4, "HISS": 0.4, "HSE06, relaxed": 0.71}, "searched as a hydroxyl beside two trapped electrons": {"r²SCAN": 0.66, "HSE06": 0.51, "DD-PBE0": 0.16, "HISS": 0.22, "HSE06, relaxed": 0.47}}, "stable_charge_at_the_conduction_edge,_before_any_hop": {"r²SCAN": "+1", "HSE06": "+1", "DD-PBE0": "+1", "HISS": "+1", "HSE06, relaxed": "+1"}, "those_methods_agree_on_it": true, "notes": ["In the first form at −1, the film doesn't go back once the defect is undone, but in r²SCAN stays 0.94 eV over where it began.", "In the second form at −1, in r²SCAN, the highest filled level lies over the conduction edge or within 0.3 eV of it, so in a larger cell the band may take its electrons."], "note_on_the_runs": "A run of rough relaxations has up to four, with the time of all and the steps of the longest.", "run_times": ["rough r²SCAN relaxations of a search, in our DFT code, 31 runs (171 to 172 atoms): 37 to 543 s each on 8 vCPUs (AMD EPYC, Intel Xeon).", "relaxations with a learned potential, and not DFT, 2 runs (172 atoms): 6 to 7 s each on one shared H100.", "r²SCAN relaxation and single point, in our DFT code, 5 runs (171 to 172 atoms): 208 to 670 s each on 8 vCPUs (AMD EPYC, Intel Xeon).", "single points in HSE06, DD-PBE0, HISS, with the search for lower states, in our DFT code, 2 runs (172 atoms): 44 to 52 s each on one H200.", "HSE06 relaxation and single point, in our DFT code, 3 runs (171 to 172 atoms): 21 to 28 s each on one H200.", "r²SCAN force constants by finite differences, in our DFT code, 3 runs (172 atoms): 187 to 515 s each on 8 vCPUs (AMD EPYC).", "the molecule H₂ in each method, in our DFT code (2 atoms): 179 s on 8 vCPUs (AMD EPYC).", "rough r²SCAN relaxations of a search, in our DFT code, 26 runs (171 to 172 atoms): 146 to 1,922 s each on 4 vCPUs (AMD EPYC, Intel Xeon).", "single points in HSE06, DD-PBE0, HISS, with the search for lower states, in our DFT code, 2 runs (171 to 172 atoms): 49 to 53 s each on one H100.", "HSE06 relaxation and single point, in our DFT code (172 atoms): 28 s on one H100.", "single points in r²SCAN, HSE06, DD-PBE0, HISS, with the search for lower states, in our DFT code (171 atoms): 126 s on one H200.", "single points in HSE06, with the search for lower states, in our DFT code (171 atoms): 46 s on one H200."]}